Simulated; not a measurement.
{"formula": "Pt3Au2In8", "space_group": "Cmmm", "property": "Mössbauer parameters", "of": {"nucleus": "197Au"}, "method": {"name": "r²SCAN", "program": "dft", "known_error": "Those of linear gold(I) were 11 to 38% too small, and those of square-planar gold(III) up to 1.9 mm/s off, most of all where the measured one is near zero."}, "notes": ["Spin–orbit coupling is left out, which can move the gradients at and beside Pt, Au and In. In our tests it moved some heavy elements' by next to nothing, and Bi's in Bi₂Se₃ by over half.", "The line was fitted to shifts from −1.47 to +2.45 mm/s, so one outside that range may be further off."], "structure": {"cell": {"a": 9.245, "b": 13.057, "c": 4.607}, "sites": [["Pt", "2a", 0, 0, 0], ["Pt", "4h", 0.2536, 0, 0.5], ["Au", "4i", 0, 0.254, 0], ["In", "4j", 0, 0.1264, 0.5], ["In", "4j", 0, 0.3798, 0.5], ["In", "8p", 0.246, 0.3768, 0]], "relaxed_in": "r²SCAN", "starting_structure": "a calculated one from the Alexandria database"}, "values": {"sites": {"Au": {"isomer_shift_mm_per_s": null, "quadrupole_splitting_mm_per_s": 0.74, "Vzz_1e21_V_per_m2": 6.96, "asymmetry": 0.09, "Vzz_axis": "along b"}}}, "ground_state": {"method": "r²SCAN", "program": "dft", "energy_above_hull_meV_per_atom": 84, "magnetic_order": "none"}, "notes_on_the_results": {"notes": ["The parameters are for atoms at rest. Velocities are for the γ ray of 77.3 keV. The splitting has the sign of eQVzz, for the ground level's tabulated quadrupole moment Q of +547 mb (Stone, IAEA, INDC(NDS)-0833, 2021).", "At Au the isomer shift comes out as +3.85 mm/s.", "At Au, a coarser mesh of k-points changes the quadrupole splitting by 0.08 mm/s.", "By Löwdin's projections in the DFT code, Au's d orbitals hold 9.61 electrons, and dxy + dx²−y² − (dxz + dyz)/2 − dz² is 0.00, with z along the axis of Vzz. These counts move charge from anions to cations, so they compare only between sites with like neighbours, and to about 0.03 electron. A positive imbalance makes Vzz more positive, but uneven p orbitals, which aren't counted, often outweigh it.", "The isomer shift is against a source in Pt, from the density at the nucleus by a straight line that is fitted to the measured shifts of 12 sites. It misses those by nearly a fifth of their range, so the shift isn't given as a value."]}, "run_times": {"this_property": ["r²SCAN single point with electric field gradients (13 atoms, 704 k-points): 4.7 min on 4 vCPUs (Intel Xeon).", "r²SCAN single point with electric field gradients on a coarser k-mesh as a check (13 atoms, 336 k-points): 52 s on 4 vCPUs (Intel Xeon).", "r²SCAN single point (13 atoms, 324 k-points): 9 s on 16 vCPUs (AMD EPYC).", "Together these used 25 vCPU-minutes."]}}